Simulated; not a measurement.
{"formula": "VMnPd2", "space_group": "P4/mmm", "property": "orbital make-up of the electronic states", "method": {"name": "r²SCAN, with Löwdin's projections of the states", "program": "our DFT code", "known_error": "In our tests on 61 crystals, our DFT code and VASP agreed within 0.05 eV on a centre and 1 point on a share nine times in ten, but another choice of orbitals often changes a share by 10 to 60% of itself, and typically moves a centre by 0.1 eV, or by 0.3 for an early metal's d and 0.7 for a metal's p."}, "notes": ["Our DFT code projects the states on free atoms' orbitals, made orthogonal by Löwdin's method, and our own script averages over energy, so counts and shares are approximate.", "A shell's centre is the mean energy of the middle 80% of its filled states, over all its element's atoms, and its marks are the means around their 10% and 90% points. Its count includes its share of the bonds, so a formally empty shell has one too.", "Energies are from the Fermi level, and states are counted down to −12 eV, or −17 for V 3d. A shell may have gaps between its marks, so its centre is a mean and needn't be a level. Weight in a distant band can pull a mark far out, and the centre too.", "Densities of states are of both spins, and are converged to about 5%, except beside narrow peaks and in dips. Those at the Fermi level are averaged over about 0.1 eV, so beside a steep edge they take in its tail.", "The rest of the states lies in shells that aren't named, such as most elements' outer s, or in no orbital, as between the atoms. Most metals' empty p shells aren't projected on, so their neighbours' counts and shares take in part of that weight.", "The remaining notes are on the crystal's structure and ground state.", "r²SCAN can give a metal moments that are too large, or that the real one lacks, and can choose the wrong order."], "values": {"filled_shells": {"V 3d": {"electrons_per_atom": 3.8, "centre_eV": -1.74, "lower_mark_eV": -4.5, "upper_mark_eV": -0.3}, "Mn 3d": {"electrons_per_atom": 5.5, "centre_eV": -2.89, "lower_mark_eV": -4.7, "upper_mark_eV": -1.1}, "Pd 4d": {"electrons_per_atom": 9.3, "centre_eV": -3.51, "lower_mark_eV": -5.0, "upper_mark_eV": -1.6}}, "states_at_the_fermi_level_per_eV_per_atom": 0.69, "mean_states_per_eV_per_atom_in_ranges_from_the_fermi_level": {"−1.5 to 0 eV": 0.89, "−0.3 to 0 eV": 0.71, "0 to 0.3 eV": 0.59, "0 to 1.5 eV": 0.51}, "shares_at_the_fermi_level_percent": {"V 3d": 56, "Pd 4d": 21, "Mn 3d": 8, "the rest": 15}, "states_at_the_fermi_level_per_eV_per_atom_of_its_element": {"V 3d": 1.54, "Mn 3d": 0.23, "Pd 4d": 0.29}}, "structure": {"cell": {"a": 3.921, "c": 3.775}, "sites": [["V", "1a", 0, 0, 0], ["Mn", "1c", 0.5, 0.5, 0], ["Pd", "2e", 0, 0.5, 0.5]], "relaxed_in": "r²SCAN", "starting_structure": "a calculated one from the Alexandria database"}, "ground_state": {"method": "r²SCAN", "program": "our DFT code", "energy_above_hull_meV_per_atom": 7, "magnetic_order": "ferrimagnetic"}, "notes_on_the_results": {"notes": ["Within 1.5 eV of the Fermi level the density of states, per eV and atom and averaged over about 0.1 eV, is highest (1.23) at −1.00 eV. Within 1.5 eV of the Fermi level it is lowest (0.22) at +0.95 eV."]}, "run_times": {"this_property": ["Our DFT code, r²SCAN single point with density of states (4 atoms, 810 k-points, 17×17×17 k-mesh for the density of states, spin-polarised): 45 s on 4 vCPUs (AMD EPYC)."]}}